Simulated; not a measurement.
{"formula": "Ca3LaIr8", "space_group": "P3m1", "property": "electric field gradients and quadrupole couplings", "method": {"name": "r²SCAN", "program": "dft", "known_error": "These runs use's own PAW data, which differ from the ground state's."}, "notes": ["The gradients are for atoms at rest. Vzz is the tensor's principal value of largest size. A coupling is the size of eQVzz/h, for the isotope's tabulated quadrupole moment Q (Stone, IAEA, INDC(NDS)-0833, 2021). A site's number counts its element's sites in the structure's order.", "Spin–orbit coupling is left out, which can move the gradients at and beside Ir. In our tests it moved some heavy elements' by next to nothing, and Bi's in Bi₂Se₃ by over half."], "caution": "Some of these results are doubtful; see the notes after them.", "structure": {"cell": {"a": 5.342, "c": 8.783}, "sites": [["Ca", "1a", 0, 0, 0], ["Ca", "1a", 0, 0, 0.3571], ["Ca", "1b", "1/3", "2/3", 0.4875], ["La", "1b", "1/3", "2/3", 0.8542], ["Ir", "1c", "2/3", "1/3", 0.4257], ["Ir", "1c", "2/3", "1/3", 0.9281], ["Ir", "3d", 0.4972, 0.5028, 0.1772], ["Ir", "3d", 0.8369, 0.1631, 0.6727]], "relaxed_in": "r²SCAN", "starting_structure": "a calculated one from the Alexandria database"}, "values": {"sites": {"Ca1": {"Vzz_1e21_V_per_m2": 0.07, "asymmetry": 0.0, "isotope": "43Ca", "quadrupole_coupling_size_MHz": 0.068, "highest_NQR_line_MHz": 0.015}, "Ca2": {"Vzz_1e21_V_per_m2": 0.08, "asymmetry": 0.0, "isotope": "43Ca", "quadrupole_coupling_size_MHz": 0.078, "highest_NQR_line_MHz": 0.017}, "Ca3": {"Vzz_1e21_V_per_m2": 0.2, "asymmetry": 0.0, "isotope": "43Ca", "quadrupole_coupling_size_MHz": 0.201, "highest_NQR_line_MHz": 0.043}, "La": {"Vzz_1e21_V_per_m2": 0.97, "asymmetry": 0.0, "isotope": "139La", "quadrupole_coupling_size_MHz": 4.85, "highest_NQR_line_MHz": 1.04}, "Ir1": {"Vzz_1e21_V_per_m2": -15.1, "asymmetry": 0.0, "Vzz_axis": "along c", "isotope": "191Ir", "quadrupole_coupling_size_MHz": 297, "highest_NQR_line_MHz": 149}, "Ir2": {"Vzz_1e21_V_per_m2": -15.8, "asymmetry": 0.0, "Vzz_axis": "along c", "isotope": "191Ir", "quadrupole_coupling_size_MHz": 311, "highest_NQR_line_MHz": 156}, "Ir3": {"Vzz_1e21_V_per_m2": -17.1, "asymmetry": 0.32, "Vzz_axis": "at right angles to c", "isotope": "191Ir", "quadrupole_coupling_size_MHz": 338, "highest_NQR_line_MHz": 172}, "Ir4": {"Vzz_1e21_V_per_m2": -20.0, "asymmetry": 0.18, "Vzz_axis": "at right angles to c", "isotope": "191Ir", "quadrupole_coupling_size_MHz": 394, "highest_NQR_line_MHz": 198}}}, "ground_state": {"method": "r²SCAN", "program": "dft", "energy_above_hull_meV_per_atom": 11, "magnetic_order": "none"}, "notes_on_the_results": {"notes": ["By Löwdin's projections in the DFT code, Ir2's d orbitals hold 7.94 electrons, and dxy + dx²−y² − (dxz + dyz)/2 − dz² is +0.31, with z along the axis of Vzz; Ir3's d orbitals hold 7.99 electrons, and dxy + dx²−y² − (dxz + dyz)/2 − dz² is +0.28, with z along the axis of Vzz; Ir4's d orbitals hold 7.97 electrons, and dxy + dx²−y² − (dxz + dyz)/2 − dz² is +0.26, with z along the axis of Vzz. These counts move charge from anions to cations, so they compare only between sites with like neighbours, and to about 0.03 electron. A positive imbalance makes Vzz more positive, but uneven p orbitals, which aren't counted, often outweigh it.", "The gradient at Ir1, Ir2, Ir3 and Ir4 is less sure than the known error says.", "At Ca1, Ca2, Ca3 and La, a coarser mesh of k-points may change the gradient by up to a quarter, or by 0.04 × 10²¹ V/m² where it is small.", "The remaining notes are on the crystal's structure and ground state.", "Spin–orbit coupling takes the ground state's density of states at the Fermi level from 0.60 to 0.73 per eV per atom."]}, "run_times": {"this_property": ["r²SCAN single point with electric field gradients (12 atoms, 1,125 k-points): 2.9 min on 4 vCPUs (Intel Xeon).", "r²SCAN single point with electric field gradients on a coarser k-mesh as a check (12 atoms, 450 k-points): 42 s on 4 vCPUs (Intel Xeon).", "r²SCAN single point (12 atoms, 450 k-points): 63 s on 4 vCPUs (AMD EPYC).", "Together these used 18 vCPU-minutes."]}}